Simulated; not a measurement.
{"property": "migration barrier, by several methods", "host": "HfSiO4", "host_structure": "zircon-type", "defect": "interstitial Ti", "charge": 4, "unpaired_electrons": 0, "definition": "The highest point of the lowest path that was found on which the guest can travel without end in at least one direction, counted from the defect's lowest form (a form is a relaxed local minimum), at a fixed charge and spin. As for diffusion in equilibrium, the path needn't pass through that form, though a guest that starts there has to get out of it first. The guest may take a host atom's site while that atom stays beside it (within 3.3 Å for the lowest form, unless the path has a lower one, and about 4.7 Å on the way, or 0.3 Å more in the larger cell). It leaves out the energy to form the defect, and any trapping at others. That path is r²SCAN's, for travel along [0 0 1]. A rough first look in r²SCAN tried the charges +4, +3 and +2. This one was taken as the lowest of those over part of the gap. It needn't be the stable one at a given Fermi level.", "in_every_method": "The structures are r²SCAN's, in fixed supercells on the host's r²SCAN lattice, and the other methods' values are at those. A method shares the doubts of those that it builds on. There is no zero-point, thermal or spin–orbit term, and the two functionals have no added dispersion term. The values are for supercells with no spin polarisation, and a state with opposite moments on two parts of the defect can be lower. A charged cell has a uniform background, and no correction, which would nearly cancel in a barrier.", "check_against_measurements": "The only measured barriers of interstitials in oxides were of H, Li and He in TiO₂, SnO₂ and In₂O₃. The methods agreed far better with each other than with those. The search can miss a lower form or path, which no later method would mend, and a measured barrier can include trapping or be along a harder direction.", "methods": [{"method": "r²SCAN", "program": "dft", "how": "Plane-wave PAW DFT, on the host's r²SCAN lattice, with the supercell fixed and all atoms free. Forms were relaxed from many starts and joined by climbing-image elastic bands, in r²SCAN at 420 eV, in 96 sites with one mean-value k-point. The search then went on from its low forms and hops in 324 sites with the Γ point. In all it took 128 relaxations and 89 bands in r²SCAN. r²SCAN's barrier is from single points on the deciding structures, at 520 eV with one mean-value k-point. Those runs were made earlier, and aren't among the times below.", "known_error": "It missed 5 measured barriers in oxides by 0.42 eV on average (at worst 1.16 too low).", "doubts": ["Some of these results are doubtful; see the notes after them."], "barrier_eV": 1.17, "notes_on_the_results": {"doubts": ["r²SCAN's barrier changed by +0.55 eV from the smaller supercell to the larger, so it may not be converged in the cell's size."]}}, {"method": "HSE06", "program": "dft", "how": "r²SCAN's value, plus the change from r²SCAN to HSE06 in self-consistent single points, in 96 sites at 520 eV with one mean-value k-point.", "known_error": "It missed 5 measured barriers in oxides by 0.44 eV on average (at worst 1.17 too low).", "barrier_eV": 1.2}, {"method": "RPA+ on r²SCAN's orbitals", "program": "dft", "how": "r²SCAN's value, plus the change from r²SCAN to exact exchange with random-phase correlation and a local short-range correction, evaluated once on r²SCAN's orbitals. That is for the whole cell of 96 sites at 500 eV, without the cores' correlation, at the one k-point (½, ½, 0).", "known_error": "It missed 5 measured barriers in oxides by 0.47 eV on average (at worst 1.16 too low). Another k-point moved its change by up to 0.24 eV in a test with a small gap, and by 0.03 or less in four others.", "barrier_eV": 1.27, "each_run_with_its_scf": ["28.9 minutes on 32 vCPUs, with 29 GiB", "32.7 minutes on 32 vCPUs, with 29 GiB"]}, {"method": "RPA+ on HSE06's orbitals", "program": "dft", "how": "HSE06's value, plus the change from HSE06 to exact exchange with random-phase correlation and a local short-range correction, evaluated once on HSE06's orbitals. That is for the whole cell of 96 sites at 500 eV, without the cores' correlation, at the one k-point (½, ½, 0).", "known_error": "It missed 5 measured barriers in oxides by 0.47 eV on average (at worst 1.16 too low). Other k-points moved its change by up to 0.05 eV in five hops in Si and Ge.", "barrier_eV": 1.25, "each_run_with_its_scf": ["39.4 minutes on 32 vCPUs, with 42 GiB", "44.9 minutes on 32 vCPUs, with 43 GiB"]}, {"method": "CCSD(T) embedded in RPA+", "program": "dft", "how": "The value in RPA+ on HSE06's orbitals, plus the change when coupled cluster with singles, doubles and perturbative triples replaces it for a region around the defect, in the same cell and at the same k-point. It keeps about 8 to 11 virtual natural orbitals for each occupied one, with an MP2 correction for more. The rest of the crystal stays in RPA+.", "known_error": "It missed 5 measured barriers in oxides by 0.46 eV on average (at worst 1.13 too low). A larger region or more virtual orbitals moved it by up to 0.03 eV in five simple closed-shell hops.", "why_null": "It wasn't run, since a region of whole shells, with all the nearest neighbours of the atoms that change, would have over about 48 occupied orbitals, the limit that was set for these machines' memory.", "barrier_eV": null}], "structures": {"about": "r²SCAN's places in the smaller cell, in Å, of the atoms near the change, at the minimum and then at the saddle, where like atoms are paired by nearness. The saddle needn't lie beside the minimum, so the arrows needn't show a single hop, and an atom's periodic image may be nearer to the guest than the place that is shown.", "unit_cell_ang": [[6.582, 0.0, 0.0], [0.0, 6.582, 0.0], [0.0, 0.0, 5.971]], "supercell_ang": [[-6.582, 6.582, 5.971], [6.582, -6.582, 5.971], [6.582, 6.582, -5.971]], "atoms": ["Ti 0.00 0.00 0.00 → -0.32 0.42 0.39", "O 1.13 -3.12 -2.96 → 1.18 -2.74 -2.31", "Si 2.56 -2.33 -0.38 → 1.38 -1.41 -0.59", "O 2.55 -1.24 -1.53 → 2.53 -0.83 -1.51", "O 1.46 -2.31 0.76 → 1.38 -2.36 0.68", "Si 1.18 -4.32 -1.90 → 1.26 -4.28 -1.77", "O -0.03 -0.98 -1.46 → -0.09 -0.83 -1.09", "O 2.51 -3.94 -0.89 → 2.50 -4.43 -0.75", "O 4.17 -2.27 0.13 → 4.51 -2.25 0.03", "O 1.53 0.28 0.80 → 1.42 0.09 0.69", "O -2.04 0.16 0.03 → -2.22 0.16 0.10", "O 0.05 1.87 -0.77 → 0.03 2.00 -0.73", "O -0.76 2.13 1.51 → -0.80 2.01 1.50", "O -0.62 -0.94 1.74 → -0.74 -0.88 1.84", "Hf 1.24 -1.06 -3.38 → 1.33 -0.96 -3.45", "Hf 1.27 -4.34 -4.84 → 1.25 -4.41 -4.92", "O 1.35 -5.57 -2.88 → 1.29 -5.36 -2.98", "O 1.22 -2.26 -5.28 → 1.24 -2.29 -5.22", "Si -2.13 -1.12 1.10 → -2.22 -1.17 1.14", "O 0.09 -4.37 -0.72 → 0.04 -4.45 -0.71", "O -0.78 -4.41 -4.43 → -0.73 -4.28 -4.41", "Hf 1.39 2.35 1.25 → 1.52 2.40 1.24", "Si 4.55 -0.96 1.17 → 4.57 -1.04 1.11", "Hf -2.13 2.32 -0.39 → -2.22 2.41 -0.46", "O 3.31 -4.39 1.50 → 3.33 -4.36 1.57", "O 3.37 -4.29 -4.41 → 3.34 -4.25 -4.45", "O 4.68 -3.12 -2.26 → 4.60 -3.14 -2.31", "Hf 4.62 -0.96 -2.00 → 4.59 -1.04 -1.87", "O -0.84 -1.04 -3.77 → -0.80 -1.03 -3.68", "Hf 1.18 -4.41 1.26 → 1.26 -4.42 1.14", "Hf 4.70 -4.46 -0.37 → 4.56 -4.34 -0.35", "O 3.38 -0.97 2.27 → 3.37 -1.05 2.22", "Hf -2.13 -1.10 -1.95 → -2.14 -1.09 -1.90", "O 3.34 -1.05 -3.81 → 3.35 -1.08 -3.81", "O 1.28 1.05 3.09 → 1.31 1.01 3.01", "O -2.16 -2.28 0.01 → -2.18 -2.30 0.03", "Si 1.31 2.19 -1.84 → 1.28 2.22 -1.85", "Hf 1.35 -1.03 2.66 → 1.37 -1.11 2.65", "O -1.97 -3.14 -2.27 → -1.95 -3.13 -2.25", "O -2.10 1.02 -2.28 → -2.06 1.04 -2.23", "O 4.57 0.14 0.01 → 4.59 0.19 0.07"]}, "run_times": ["r²SCAN single point, in the DFT code, 2 runs (97 atoms): 9 to 12 s each on 16 vCPUs (AMD EPYC).", "HSE06 single point, in the DFT code, 2 runs (97 atoms): 44 to 55 s each on 16 vCPUs (AMD EPYC).", "RPA+ single point on r²SCAN's orbitals, in the DFT code, 2 runs (97 atoms): 1,738 to 1,965 s each on 32 vCPUs (AMD EPYC).", "RPA+ single point on HSE06's orbitals, in the DFT code, 2 runs (97 atoms): 2,365 to 2,696 s each on 32 vCPUs (AMD EPYC)."]}